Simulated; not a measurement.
{"formula": "CoSbP", "space_group": "Pbca", "property": "band gap", "method": {"name": "HSE06, without phonons or spin–orbit coupling, but for the values that name the coupling", "program": "dft", "known_error": "In our tests on eight compounds of Cr, Fe, Co or Ni without moments, HSE06's gap was always wider than the measured one, by 0.5 to 2.3 eV, about as much as it lay above plain r²SCAN's."}, "notes": ["If this gap lies between the filled and the empty d levels of Co, HSE06 may overstate it, since in pyrite it sets such levels over 1 eV farther apart than GW does (Zhang and Jiang, 2021, Front. Chem. 9, 747972).", "HSE06's band edges were sought on its k-mesh, at points where the ground state's bands lie at or near their edges, and where its own levels pointed to a narrower gap. So a place that symmetry doesn't fix is usually taken from those bands, and is only rough.", "The change that spin–orbit coupling makes to the gap is from HSE06 made self-consistent with it.", "Coordinates of k are in the reciprocal axes of the conventional cell.", "The remaining notes are on the crystal's structure and ground state.", "r²SCAN puts the magnetic metals Cr, Fe and Co too low in energy beside many of their compounds, so one that has been made can seem unstable, most of all where that element is among its competing phases."], "values": {"band_gap_eV": 0.83, "gap_type": "indirect", "valence_top_at": "near k = (0, 0.22, 0.21)", "conduction_bottom_at": "Γ", "least_direct_gap_eV": 1.1, "least_direct_gap_at": "near k = (0, 0.17, 0.21)", "band_gap_with_spin_orbit_eV": 0.81, "least_direct_gap_with_spin_orbit_eV": 1.09}, "structure": {"cell": {"a": 5.939, "b": 5.973, "c": 10.941}, "sites": [["Co", "8c", 0.0149, 0.1168, 0.101], ["Sb", "8c", 0.1196, 0.0025, 0.3241], ["P", "8c", 0.1474, 0.7257, 0.5689]], "relaxed_in": "r²SCAN", "starting_structure": "a calculated one from the Alexandria database"}, "ground_state": {"method": "r²SCAN", "program": "dft", "energy_above_hull_meV_per_atom": 43, "band_gap_eV": 0.51, "band_gap_with_spin_orbit_eV": 0.5, "magnetic_order": "none"}, "notes_on_the_results": {"notes": ["At their nearest, the two edges' k-points lie 0.26 Å⁻¹ apart."]}, "run_times": {"this_property": ["HSE06 single point with band energies (24 atoms, 75 k-points, bands at 13 k-points): 82 s on 32 vCPUs (Intel Xeon).", "HSE06 single point with band energies (24 atoms, 8 k-points, bands at 2 k-points): 14 s on 16 vCPUs (AMD EPYC).", "HSE06+SOC single point with band energies (24 atoms, 8 k-points, bands at 2 k-points): 2.6 min on 32 vCPUs (Intel Xeon).", "Together these used 2.2 vCPU-hours."]}}